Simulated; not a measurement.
{"formula": "Er4Co3Ga16", "space_group": "P4/mmm", "property": "Bader charges", "method": {"name": "r²SCAN, with Bader's analysis of the density", "program": "our DFT code", "known_error": "In our tests on ten compounds of lanthanides with 4f in the core, our DFT code's charge on the lanthanide was 0.03 to 0.08 e higher than VASP's, and no other element's differed by more."}, "notes": ["Sites are numbered by element in the order of the structure's list, and are given only where an element's atoms differ by 0.05 e or more.", "A Bader charge is not an oxidation state: in a salt it's usually smaller, and in an alloy it also counts how the atoms share the space.", "Our own script averages the atoms' charges, and gives any maximum of the density on a bond between two like atoms of a non-metal or metalloid to those atoms.", "Electrons between the atoms, as in an electride, count as an atom's unless the density has a maximum there.", "The remaining notes are on the crystal's structure and ground state.", "Er is calculated as trivalent, with its 4f electrons held in the core, so their moment and levels are left out. Its PAW file is pslibrary's, regenerated with an added f projector that was set by agreement with VASP."], "values": {"mean_charges_e": {"Er": 1.45, "Co": -0.55, "Ga": -0.26}, "charges_of_unlike_sites_e": {"Co1": -0.5, "Co2": -0.57, "Ga1": -0.45, "Ga2": -0.52, "Ga3": -0.38, "Ga4": -0.09}, "mean_basin_volumes_Å3": {"Er": 15.4, "Co": 14.1, "Ga": 17.6}}, "structure": {"cell": {"a": 5.942, "c": 10.934}, "sites": [["Er", "4i", 0, 0.5, 0.195], ["Co", "1a", 0, 0, 0], ["Co", "2e", 0, 0.5, 0.5], ["Ga", "2g", 0, 0, 0.2189], ["Ga", "2h", 0.5, 0.5, 0.1939], ["Ga", "4j", 0.2808, 0.2808, 0], ["Ga", "8r", 0.2496, 0.2496, 0.3843]], "relaxed_in": "r²SCAN", "starting_structure": "a calculated one from the Materials Project"}, "ground_state": {"method": "r²SCAN", "program": "our DFT code", "energy_above_hull_meV_per_atom": 0, "magnetic_order_without_4f_moments": "none"}, "run_times": {"this_property": ["Our DFT code, r²SCAN single point with Bader charges (23 atoms, 216 k-points): 40 s on 16 vCPUs (AMD EPYC)."]}}